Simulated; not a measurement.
{"material": "monolayer MoS₂ on W(110)", "family": "contacts to monolayer semiconductors", "design": {"channel": "MoS2", "contact": "W", "face": null}, "system": "monolayer MoS₂ on W(110)", "channel": "MoS₂", "contact": "W", "contact_structure": "bcc", "contact_face": "(110)", "method": "One unstrained sheet on a slab of the contact, relaxed in r²SCAN+rVV10 by our DFT code, with 0.1 eV of Gaussian smearing, from a structure that the learned potential PET-MAD had chosen and relaxed. The free sheet's HSE06 band edges, with spin–orbit shifts from r²SCAN in VASP, are placed by the electrostatic potential at the sheet's innermost atoms. The values are the cells' weighted mean.", "check_against_measurements": {"summary": "Against published spectra of 18 monolayers on clean conductors (such as those of Bruix et al.), hole barriers were 0.20 eV off (root mean square, and 0.64 at worst), and the change from one channel to another 0.13 eV off, while three monolayer transistors' electron barriers (Xing et al. and Liu et al.) were 0.16 to 0.63 eV under the calculated ones. The change from one contact to another is much less sure: in those spectra it was 0.23 eV off, no better than predicting no change (0.20), and in devices, mostly of thicker flakes that were calculated as one sheet, it was 0.34 eV off against 0.42, a gain that rests on one laboratory's series, with only 5 of 14 large calculated changes measured at half their size or more. One more measured contact gave no result, as its relaxation didn't settle. A later comparison, with one spectrum each of MoSSe, WSSe, PtTe₂, phosphorene, arsenene and PbI₂ (such as that of Sakano et al.), was worse: their hole barriers were 0.38 eV off (0.73 for phosphorene), and a change of channel 0.41 eV, against 0.73 for predicting none. Beyond those, only the dichalcogenides of Mo and W, PtSe₂, InSe and GaSe were compared. The other properties, the metallic compounds and most of the other contacts weren't.", "properties": {"electron barrier": {"bar": "missed, with an error of 0.23 eV in a change of contact in spectra, against 0.20 for predicting no change, though it met the bar in devices and, over all the spectra, for a change of channel", "least_change_taken_as_resolved": "0.45 eV"}, "hole barrier": {"bar": "missed, with an error of 0.23 eV in a change of contact in spectra, against 0.20 for predicting no change, though it met the bar in devices and, over all the spectra, for a change of channel", "least_change_taken_as_resolved": "0.45 eV"}}, "failed": {"a barrier's change between two contacts, against spectra": "an error in a change of 0.23 eV, against a bar of 0.40 and 0.20 for predicting no change, though it beat that against devices"}}, "limits": "This is an ideal, clean and static contact to an undoped sheet, unlike a metal that is evaporated straight onto one. The free sheet's edges are moved rigidly, which leaves out the contact's screening of the gap and the mixing of their states. Barriers read from transistors can be far lower. Only pure Fe, Co and Ni have spin, and no charge density wave is looked for. The sheet can shift one thin slab's work function by up to about 0.3 eV.", "caution": "Some of these results are doubtful; see the notes after them.", "definitions": "The electron barrier is the sheet's conduction edge less the Fermi level, and the hole barrier the Fermi level less its valence edge. The spacing is between the two facing planes of atoms. The work of separation parts the two without letting either relax.", "free_sheet": {"structure": "2H", "lattice_A": [3.172, 3.172], "ionisation_energy_eV": 6.305, "electron_affinity_eV": 4.228}, "values": {"electron_barrier_eV": 0.843, "hole_barrier_eV": 1.235, "work_function_of_slab_underside_eV": 4.898, "vacuum_level_change_on_adding_sheet_eV": 0.047, "rigid_work_of_separation_J_per_m2": 1.924, "spacing_between_outer_planes_A": 2.216}, "cells": [{"contact_thickness": "4 planes", "contact_strains": [0.0242, 0.0035], "area_A2": 43.58, "weight": 0.5, "values": {"electron_barrier_eV": 0.857, "hole_barrier_eV": 1.221, "work_function_of_slab_underside_eV": 4.921, "vacuum_level_change_on_adding_sheet_eV": 0.037, "rigid_work_of_separation_J_per_m2": 1.919, "spacing_between_outer_planes_A": 2.214}, "largest_force_eV_per_A": 0.028, "structure_from_learned_potential": {"cell_A": [[0.0, 5.495, 0.0], [-7.931, -2.747, 0.0], [0.0, 0.0, 25.988]], "symbols": ["Mo", "S", "S", "Mo", "S", "S", "Mo", "S", "S", "Mo", "S", "S", "Mo", "S", "S", "W", "W", "W", "W", "W", "W", "W", "W", "W", "W", "W", "W", "W", "W", "W", "W", "W", "W", "W", "W", "W", "W", "W", "W"], "positions_A": [[-13.715, 2.202, 17.425], [-13.726, 4.089, 18.951], [-13.615, 4.045, 15.868], [-10.557, 2.266, 17.366], [-10.489, 4.065, 18.956], [-10.551, 4.151, 15.836], [-12.083, 5.051, 17.452], [-12.088, 6.881, 18.988], [-12.175, 6.784, 15.753], [-7.332, 2.292, 17.358], [-7.377, 4.065, 18.96], [-7.372, 4.138, 15.7], [-8.932, 4.988, 17.392], [-8.932, 6.859, 18.867], [-8.89, 6.861, 15.554], [-5.333, 0.975, 13.516], [-2.648, 1.759, 13.491], [0.016, 2.721, 13.548], [-5.233, -1.824, 13.501], [-2.635, -0.955, 13.571], [0.003, 0.017, 13.549], [-6.609, 1.832, 11.355], [-3.965, 2.747, 11.355], [-1.322, 3.663, 11.355], [-6.609, -0.916, 11.355], [-3.965, 0.0, 11.355], [-1.322, 0.916, 11.355], [0.0, 0.0, 9.13], [-5.287, -1.832, 9.13], [-2.644, -0.916, 9.13], [0.0, 2.747, 9.13], [-5.287, 0.916, 9.13], [-2.644, 1.832, 9.13], [-1.322, 0.916, 7.0], [-6.609, -0.916, 7.0], [-3.965, 0.0, 7.0], [-1.322, 3.663, 7.0], [-6.609, 1.832, 7.0], [-3.965, 2.747, 7.0]]}, "structure_after_dft": {"cell_A": [[0.0, 5.495, 0.0], [-7.931, -2.747, 0.0], [0.0, 0.0, 25.988]], "symbols": ["Mo", "S", "S", "Mo", "S", "S", "Mo", "S", "S", "Mo", "S", "S", "Mo", "S", "S", "W", "W", "W", "W", "W", "W", "W", "W", "W", "W", "W", "W", "W", "W", "W", "W", "W", "W", "W", "W", "W", "W", "W", "W"], "positions_A": [[-13.759, 2.234, 17.442], [-13.743, 4.077, 18.987], [-13.656, 4.033, 15.883], [-10.55, 2.245, 17.294], [-10.515, 4.023, 18.927], [-10.592, 4.152, 15.845], [-12.131, 4.993, 17.453], [-12.103, 6.86, 18.934], [-12.255, 6.775, 15.778], [-7.344, 2.238, 17.376], [-7.416, 4.055, 18.943], [-7.388, 4.106, 15.72], [-8.982, 4.985, 17.375], [-8.976, 6.83, 18.854], [-8.86, 6.868, 15.512], [-5.338, 0.96, 13.507], [-2.657, 1.777, 13.479], [-0.01, 2.751, 13.562], [-5.228, -1.821, 13.515], [-2.64, -0.945, 13.55], [0.014, 0.029, 13.59], [-6.609, 1.832, 11.358], [-3.965, 2.747, 11.358], [-1.322, 3.663, 11.358], [-6.609, -0.916, 11.358], [-3.965, 0.0, 11.358], [-1.322, 0.916, 11.358], [0.0, 0.0, 9.136], [-5.287, -1.832, 9.136], [-2.644, -0.916, 9.136], [0.0, 2.747, 9.136], [-5.287, 0.916, 9.136], [-2.644, 1.832, 9.136], [-1.322, 0.916, 6.998], [-6.609, -0.916, 6.998], [-3.965, 0.0, 6.998], [-1.322, 3.663, 6.998], [-6.609, 1.832, 6.998], [-3.965, 2.747, 6.998]]}}, {"contact_thickness": "5 planes", "contact_strains": [0.0242, 0.0035], "area_A2": 43.58, "weight": 0.5, "values": {"electron_barrier_eV": 0.828, "hole_barrier_eV": 1.25, "work_function_of_slab_underside_eV": 4.875, "vacuum_level_change_on_adding_sheet_eV": 0.056, "rigid_work_of_separation_J_per_m2": 1.928, "spacing_between_outer_planes_A": 2.218}, "largest_force_eV_per_A": 0.024, "structure_from_learned_potential": {"cell_A": [[0.0, 5.495, 0.0], [-7.931, -2.747, 0.0], [0.0, 0.0, 28.212]], "symbols": ["Mo", "S", "S", "Mo", "S", "S", "Mo", "S", "S", "Mo", "S", "S", "Mo", "S", "S", "W", "W", "W", "W", "W", "W", "W", "W", "W", "W", "W", "W", "W", "W", "W", "W", "W", "W", "W", "W", "W", "W", "W", "W", "W", "W", "W", "W", "W", "W"], "positions_A": [[-8.934, 2.24, 19.616], [-8.934, 4.111, 21.09], [-8.893, 4.112, 17.78], [-5.788, 2.2, 19.649], [-5.798, 4.088, 21.174], [-5.687, 4.045, 18.092], [-7.334, 5.04, 19.582], [-7.38, 6.811, 21.186], [-7.374, 6.884, 17.924], [-2.629, 2.266, 19.59], [-2.561, 4.065, 21.181], [-2.622, 4.15, 18.06], [-4.154, 5.051, 19.675], [-4.16, 6.881, 21.212], [-4.246, 6.784, 17.978], [-5.233, 0.924, 15.723], [-2.636, 1.793, 15.792], [0.002, 2.765, 15.771], [-5.334, -1.772, 15.74], [-2.648, -0.988, 15.714], [0.016, -0.026, 15.769], [-6.609, 1.832, 13.579], [-3.965, 2.747, 13.579], [-1.322, 3.663, 13.579], [-6.609, -0.916, 13.579], [-3.965, 0.0, 13.579], [-1.322, 0.916, 13.579], [0.0, 0.0, 11.351], [-5.287, -1.832, 11.351], [-2.644, -0.916, 11.351], [0.0, 2.747, 11.351], [-5.287, 0.916, 11.351], [-2.644, 1.832, 11.351], [-1.322, 0.916, 9.129], [-6.609, -0.916, 9.129], [-3.965, 0.0, 9.129], [-1.322, 3.663, 9.129], [-6.609, 1.832, 9.129], [-3.965, 2.747, 9.129], [-2.644, 1.832, 7.0], [0.0, 2.747, 7.0], [-5.287, 0.916, 7.0], [-2.644, -0.916, 7.0], [0.0, 0.0, 7.0], [-5.287, -1.832, 7.0]]}, "structure_after_dft": {"cell_A": [[0.0, 5.495, 0.0], [-7.931, -2.747, 0.0], [0.0, 0.0, 28.212]], "symbols": ["Mo", "S", "S", "Mo", "S", "S", "Mo", "S", "S", "Mo", "S", "S", "Mo", "S", "S", "W", "W", "W", "W", "W", "W", "W", "W", "W", "W", "W", "W", "W", "W", "W", "W", "W", "W", "W", "W", "W", "W", "W", "W", "W", "W", "W", "W", "W", "W"], "positions_A": [[-8.98, 2.238, 19.577], [-8.982, 4.078, 21.067], [-8.869, 4.112, 17.74], [-5.83, 2.227, 19.652], [-5.814, 4.074, 21.196], [-5.731, 4.027, 18.094], [-7.352, 4.98, 19.59], [-7.42, 6.8, 21.153], [-7.384, 6.838, 17.937], [-2.624, 2.242, 19.505], [-2.585, 4.023, 21.134], [-2.666, 4.147, 18.054], [-4.203, 4.991, 19.662], [-4.175, 6.856, 21.146], [-4.328, 6.774, 17.986], [-5.228, 0.921, 15.728], [-2.636, 1.806, 15.767], [0.014, 2.781, 15.798], [-5.343, -1.789, 15.72], [-2.656, -0.964, 15.693], [-0.009, 0.009, 15.76], [-6.609, 1.832, 13.576], [-3.965, 2.747, 13.576], [-1.322, 3.663, 13.576], [-6.609, -0.916, 13.576], [-3.965, 0.0, 13.576], [-1.322, 0.916, 13.576], [0.0, 0.0, 11.368], [-5.287, -1.832, 11.368], [-2.644, -0.916, 11.368], [0.0, 2.747, 11.368], [-5.287, 0.916, 11.368], [-2.644, 1.832, 11.368], [-1.322, 0.916, 9.141], [-6.609, -0.916, 9.141], [-3.965, 0.0, 9.141], [-1.322, 3.663, 9.141], [-6.609, 1.832, 9.141], [-3.965, 2.747, 9.141], [-2.644, 1.832, 7.014], [0.0, 2.747, 7.014], [-5.287, 0.916, 7.014], [-2.644, -0.916, 7.014], [0.0, 0.0, 7.014], [-5.287, -1.832, 7.014]]}}], "notes_on_the_results": {"notes": ["a bond in the sheet has changed by over 10%, so the barriers only say where the free sheet's edges would lie"]}, "run_times": ["starting structure from the learned potential PET-MAD, 2 runs (39 to 45 atoms): 24 to 36 s each on 16 vCPUs (AMD EPYC).", "r²SCAN+rVV10 relaxation in our DFT code, 2 runs (39 to 45 atoms): 130 to 290 s each on 16 vCPUs (AMD EPYC, Intel Xeon).", "r²SCAN+rVV10 single point in our DFT code, 2 runs (39 to 45 atoms): 61 to 125 s each on 16 vCPUs (AMD EPYC, Intel Xeon).", "r²SCAN+rVV10 single points on the whole and its two parts in our DFT code, 2 runs (39 to 45 atoms): 66 to 79 s each on 16 vCPUs (AMD EPYC, Intel Xeon)."]}